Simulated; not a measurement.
{"series": "Knocking atoms off hydroxylated monoclinic ZrO₂(001), with 7.5 bridging OH per nm², along the normal", "what_changes": "the kicked atoms", "about": "These values are gathered from the members' own records, and the series may have further members that aren't given here. A pair of members is compared in the methods that have both. The methods disagree on it if two put it in opposite orders, each by more than any stated margin, and it's otherwise too close to tell if one is within that margin. Signs are counted likewise. A percentage is null where the mean size is within the margin. Agreement between methods doesn't show that they're right.", "quantities": [{"quantity": "the least kick that takes it off, in eV", "methods_and_checks": ["Molecular dynamics in r²SCAN in VASP, on few k-points, with each threshold found to within 3%. Where surfaces are compared, each has one site, chosen for its few bonds to the host, and beside a foreign atom if any is. It needn't be the easiest site. A group's atoms all get the same velocity, and the threshold for a recoil of just one of them could be quite different. A sample was searched again in other functionals. Three thresholds in r²SCAN were checked against electron-beam damage. A threshold's largest part is the energy to free an atom, which was checked by 24 elements' cohesive energies, without zero-point or spin–orbit terms. In r²SCAN those are a mean of 0.36 eV (6%) off, and the differences between elements 0.51 eV (25%), of which 94% have the right sign. The three thresholds meet the marks that were set beforehand, and those differences miss theirs, of 20%. Neither check has a surface of this sort, so it's unchecked."], "members": [{"member": "H from atom 116, with 1 bond to O", "note": "After a weaker kick it comes back while moving fast sideways, and might then bounce off.", "r²SCAN": 6.37, "PBEsol": 6.36, "RPBE": 6.14}, {"member": "OH from atom 112, with 2 bonds to Zr", "r²SCAN": 7.15}, {"member": "Zr from atom 96, with 6 bonds to O", "note": "ZrO(OH)₂ leaves. Its own record lists doubts.", "r²SCAN": 11.7}]}, {"quantity": "the frozen removal energy, in eV", "methods_and_checks": ["In VASP, on few k-points. The energy to take the kicked atoms far away with every atom frozen, theirs and the slab's, as single points on the r²SCAN structure. The slab and the free atoms are each neutral, and each the lowest that a few starting spins led to. The other methods start from r²SCAN's electronic states, and only rVV10 has long-range dispersion. Nothing relaxes, so it's more than a desorption energy. It can't be measured."], "members": [{"member": "H from atom 116, with 1 bond to O", "r²SCAN": 5.12, "r²SCAN+rVV10": 5.15, "PBEsol": 5.33, "RPBE": 4.87, "HSE06": 5.18}, {"member": "OH from atom 112, with 2 bonds to Zr", "r²SCAN": 5.81, "r²SCAN+rVV10": 5.93, "PBEsol": 6.1, "RPBE": 5.2, "HSE06": 5.68}, {"member": "Zr from atom 96, with 6 bonds to O", "note": "Its own record lists doubts.", "r²SCAN": 23.62, "r²SCAN+rVV10": 23.95, "PBEsol": 24.07, "RPBE": 21.66, "HSE06": 24.13}], "agreement": {"margin": 0.1, "all methods": {"on_each_member's_sign": {"agree": 3, "disagree": 0}, "on_each_pair's_order": {"agree": 3, "disagree": 0}}, "r²SCAN+rVV10 against r²SCAN": {"on_each_member's_sign": {"agree": 3, "disagree": 0}, "on_each_pair's_order": {"agree": 3, "disagree": 0}, "mean_difference": 0.16, "mean_absolute_difference_as_percent_of_the_mean_size": 1.4, "mean_absolute_difference_in_changes_between_members_as_percent_of_their_mean_size": 1.6}, "PBEsol against r²SCAN": {"on_each_member's_sign": {"agree": 3, "disagree": 0}, "on_each_pair's_order": {"agree": 3, "disagree": 0}, "mean_difference": 0.317, "mean_absolute_difference_as_percent_of_the_mean_size": 2.7, "mean_absolute_difference_in_changes_between_members_as_percent_of_their_mean_size": 1.3}, "RPBE against r²SCAN": {"on_each_member's_sign": {"agree": 3, "disagree": 0}, "on_each_pair's_order": {"agree": 3, "disagree": 0}, "mean_difference": -0.94, "mean_absolute_difference_as_percent_of_the_mean_size": 8.2, "mean_absolute_difference_in_changes_between_members_as_percent_of_their_mean_size": 9.2}, "HSE06 against r²SCAN": {"on_each_member's_sign": {"agree": 3, "disagree": 0}, "on_each_pair's_order": {"agree": 3, "disagree": 0}, "mean_difference": 0.147, "mean_absolute_difference_as_percent_of_the_mean_size": 2.0, "mean_absolute_difference_in_changes_between_members_as_percent_of_their_mean_size": 3.5}}}]}